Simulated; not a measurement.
{"material": "amorphous Zn₄₂Ge₂₉W₂₀Ga₉ oxide", "nominal_atomic_percent": {"Ga": 3.29, "Ge": 10.6, "O": 63.44, "W": 7.31, "Zn": 15.36}, "how_its_cells_were_made": "The learned potential PET-MAD-S 1.6 cooled 6 melts of about 100 atoms (starting temperature 2900 to 3800 K) at 64 to 83 K/ps, with its pressure corrected to DFT's, to 45% of their starting temperature, and then to 300 K in a few ps. VASP, in r²SCAN+rVV10 without spin, then relaxed each glass's atoms and volume at 0 K. Springs kept the hot anions from pairing. So fast a quench leaves more disorder than a real glass has, and the composition may really crystallise or unmix.", "cell": "Number 3 of 6. One cell's values scatter about the glass's.", "atoms_in_the_cell": {"Ga": 4, "Ge": 11, "O": 64, "W": 7, "Zn": 15}, "structure": {"method": "A learned potential's quench, last relaxed in r²SCAN+rVV10 by our DFT code.", "cubic_cell_side_angstrom": 10.995, "positions_angstrom": {"Ga": [[7.9, 5.26, 10.54], [3.77, 4.18, 6.72], [4.04, 1.34, 5.83], [6.12, 2.91, 1.09]], "Ge": [[10.79, 8.46, 4.77], [8.85, 0.92, 1.11], [0.62, 5.25, 5.87], [8.36, 3.08, 3.48], [5.17, 1.87, 8.85], [10.28, 4.45, 1.56], [5.19, 8.14, 10.25], [5.11, 9.93, 4.43], [0.2, 0.09, 3.08], [1.52, 2.31, 4.83], [2.03, 8.73, 9.35]], "O": [[10.09, 9.42, 6.22], [4.19, 10.74, 1.41], [0.11, 10.96, 7.92], [9.26, 2.07, 7.61], [7.89, 0.13, 6.05], [8.64, 7.84, 7.86], [6.56, 4.67, 0.73], [5.96, 1.98, 5.55], [2.65, 1.59, 0.49], [2.15, 1.13, 6.03], [2.01, 5.0, 6.92], [2.1, 2.29, 3.11], [9.55, 4.94, 0.07], [8.25, 10.22, 1.17], [5.73, 6.35, 3.45], [0.85, 6.83, 4.96], [4.87, 6.53, 10.84], [10.58, 0.26, 1.4], [5.18, 2.88, 10.27], [9.28, 1.55, 10.49], [5.68, 8.23, 8.57], [10.21, 5.4, 6.82], [1.35, 9.31, 5.09], [1.86, 10.79, 2.51], [4.52, 2.68, 2.08], [1.97, 4.76, 10.69], [4.69, 10.56, 6.08], [7.1, 5.04, 8.94], [3.34, 3.06, 5.13], [3.32, 5.82, 1.9], [4.18, 0.61, 3.86], [6.78, 1.82, 8.11], [2.66, 9.22, 7.78], [0.27, 8.33, 8.6], [10.41, 9.51, 3.35], [5.08, 4.78, 5.49], [6.15, 8.47, 5.17], [3.92, 8.77, 3.77], [7.01, 6.29, 6.27], [7.68, 7.15, 10.46], [0.08, 2.96, 1.36], [6.52, 10.2, 3.39], [4.1, 5.08, 8.29], [7.04, 1.36, 0.87], [1.95, 7.03, 9.94], [8.93, 1.6, 2.75], [0.6, 3.81, 4.87], [4.15, 2.4, 7.5], [0.11, 1.19, 4.4], [6.71, 3.32, 3.02], [1.8, 8.07, 1.3], [7.95, 7.63, 2.24], [9.95, 8.33, 0.35], [9.26, 4.5, 2.98], [8.44, 2.93, 5.24], [3.66, 8.98, 10.3], [0.56, 2.27, 9.24], [4.64, 0.23, 9.13], [9.2, 7.63, 4.64], [4.03, 7.09, 6.01], [6.26, 9.04, 0.33], [0.51, 5.76, 1.8], [9.06, 10.4, 9.09], [1.45, 10.15, 10.25]], "W": [[8.21, 8.4, 0.7], [3.3, 1.3, 2.22], [1.98, 6.25, 0.85], [5.56, 6.63, 5.21], [9.83, 9.16, 7.98], [7.55, 1.76, 6.41], [10.17, 1.24, 8.88]], "Zn": [[7.79, 8.78, 3.97], [2.62, 7.93, 5.11], [3.28, 10.98, 10.49], [2.31, 5.49, 8.8], [5.29, 4.82, 9.71], [6.16, 10.69, 1.51], [6.96, 6.81, 8.23], [1.53, 10.43, 6.66], [1.31, 2.9, 10.94], [3.06, 9.23, 2.17], [8.9, 6.44, 6.1], [0.39, 9.54, 0.74], [4.61, 9.66, 7.79], [5.37, 5.96, 1.64], [5.14, 3.37, 4.12]]}}, "density": {"method": "The volume that VASP's r²SCAN+rVV10 gave after the learned potential's quench.", "known_error": "It was 4% from the measured density (root mean square) in 45 oxide glasses and dense films.", "g_per_cm3": 5.46}, "thermal_conductivity": {"method": "Calculated by the harmonic theory of Allen and Feldman, in r²SCAN+rVV10 without spin, by our plane-wave PAW DFT code. That relaxed the cell's atoms again at its volume, to 0.003 eV/Å, and found its force constants by perturbation theory, at 500 eV and Γ. They were interpolated to 4×4×4 wavevectors, with the long-ranged forces of the Born charges. A mode's diffusivity sums its couplings to the others by the heat flux, and we gave that sum's delta function a Gaussian's standard deviation of 1 meV, which is four spacings of the lower half of the modes. The modes have Bose–Einstein statistics, and the structure is frozen at every temperature. Anharmonicity, the long free paths of sound waves, any electrons' heat and a film's interfaces are left out.", "known_error": "It usually reads low, and it failed its check on films. For about 55 bulk oxide glasses at room temperature, it gave a median 0.8 of the measured value, and 0.65 to 1.1 for eight in ten. About a quarter of those were measured as diffusivities, which we multiplied by our own heat capacities. For 19 oxide and nitride films the median was 0.8 too, but that range was 0.5 to 1.6, and it predicted the changes between one laboratory's films no better than assuming none. In–Zn and In–Ga–Zn oxides read 0.45 to 0.75, and no oxide of Hf or Zr could be checked. Other temperatures are nearly unchecked, and the cold values can be much lower still, as Si₃N₄'s was at 100 K.", "at_300_k_w_per_m_k": 0.634, "along_x_y_and_z_at_300_k_w_per_m_k": [0.679, 0.609, 0.613], "by_temperature_w_per_m_k": {"100 K": 0.369, "150 K": 0.476, "200 K": 0.547, "250 K": 0.597, "300 K": 0.634, "400 K": 0.681, "500 K": 0.709, "600 K": 0.726}}, "dielectric_response": {"method": "Perturbation theory in r²SCAN+rVV10 by our DFT code, on a shifted 2×2×2 mesh, with the ions' part from the harmonic modes at Γ. One soft mode can dominate that part in a cell.", "known_error": "These weren't themselves checked against measurements. In 356 oxide cells both constants were a median 2% above those of a method in VASP, whose static constant erred by about 25% against measured oxides. That one was 1.6 to 1.8 times too high for five of nine films with much La or Zr, and only 0.4 to 0.6 of the four highest measured constants, those of Nb₂O₅, SrTa₂O₆, LaLuO₃ and a bismuth borate.", "electronic_dielectric_constant": 3.6, "static_dielectric_constant": 11.0, "mean_born_charges_e": {"Ga": 3.13, "Ge": 3.67, "O": -1.92, "W": 5.3, "Zn": 2.21}}, "run_times": ["r²SCAN+rVV10 relaxation, perturbation theory with a field and Allen–Feldman sums in our DFT code (101 atoms): 764 s on 16 vCPUs (AMD EPYC)."]}